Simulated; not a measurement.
{"formula": "C2H6MgO6", "space_group": "P2_1/c", "property": "lattice thermal conductivity", "of": {"temperature_K": 300}, "method": {"name": "the phonons' Boltzmann equation with three-phonon, four-phonon and isotope scattering, and wave-like tunnelling between branches, on forces from r²SCAN+rVV10", "program": "The DFT code, phono3py 4.13 and FourPhonon 1.3, with our own scripts for the force constants", "known_error": "In our tests near 300 K, some in PBEsol, crystals that were too anharmonic for this method or had imaginary modes came out at 0.3 to 4 times the measured value."}, "notes": ["The crystal is taken as perfectly ordered, and any mixing of its elements on one kind of site, as in a solid solution, would usually lower the conductivity, and greatly if their masses differ widely.", "An element's sites are numbered in the order in which the structure lists them.", "Wavevectors q are in the reciprocal axes of the conventional cell.", "The remaining notes are on the crystal's structure and ground state.", "The gap in r²SCAN+rVV10 is typically 20 to 30% too narrow, by our tests."], "caution": "Some of these results are doubtful; see the notes after them.", "values": {"conductivity_W_per_m_K": null}, "structure": {"cell": {"a": 8.512, "b": 6.947, "c": 9.375, "beta": 98.28}, "sites": [["Mg", "2a", 0, 0, 0], ["Mg", "2d", 0.5, 0, 0.5], ["H", "4e", 0.0376, 0.1544, 0.275], ["H", "4e", 0.165, 0.0385, 0.622], ["H", "4e", 0.2057, 0.1036, 0.2348], ["H", "4e", 0.2638, 0.6188, 0.4506], ["H", "4e", 0.2947, 0.1015, 0.9865], ["H", "4e", 0.3997, 0.7361, 0.7402], ["C", "4e", 0.1683, 0.6024, 0.0687], ["C", "4e", 0.4815, 0.209, 0.2178], ["O", "4e", 0.0584, 0.7193, 0.0813], ["O", "4e", 0.0935, 0.116, 0.1948], ["O", "4e", 0.2206, 0.0116, 0.9309], ["O", "4e", 0.2829, 0.6368, 0.0005], ["O", "4e", 0.413, 0.1032, 0.298], ["O", "4e", 0.4228, 0.2423, 0.5921]], "relaxed_in": "r²SCAN+rVV10", "starting_structure": "a calculated one from the Materials Project"}, "ground_state": {"method": "r²SCAN+rVV10", "program": "dft", "energy_above_hull_meV_per_atom": 77, "magnetic_order": "none"}, "notes_on_the_results": {"notes": ["The conductivity isn't settled, since the calculation gives its phonons a mean width of 60.0% of their frequencies, counting none as over 100%, which is too wide for the method, whose limit is 8%. That width may be the method's error, since the crystal has stiff bonds, with phonons up to 3498 cm⁻¹, and where such bonds swing, as in a molecular ion, this method can overstate four-phonon scattering. Without four-phonon scattering, whose calculated rates are unsure once they are so high, the mean width would be 3.8%. The fitted force constants give no imaginary phonon.", "The mesh of phonons is too coarse for it. The solution itself came to 1.35 W/(m K), as a mean over directions. That and the figures below may be far off, and count as no values. In our tests, crystals that were too anharmonic mostly came out at 0.4 to 0.9 times their measured conductivities, but CuI at 4 times. The force constants were fitted to the forces in 70 randomly displaced supercells, with Born charges found by perturbation theory with r²SCAN.", "By direction, the solution came to 1.65 W/(m K) along a, 1.31 along b and 1.10 along c. These values by direction aren't settled, since the mesh of phonons is too coarse for them.", "The heat capacity is 2.24 MJ/(m³ K). In displacements as large as classical thermal motion's, the cubic forces are 17% of the harmonic ones. The strongest bonds set that figure, which says little of a loosely held atom. Over all the modes, most of which carry little heat, the phonons' widths are on average 60.0% of their frequencies, and would be 3.8% without four-phonon scattering. Four-phonon collisions make 75% of the scattering of those that carry the heat.", "Half of the heat is carried by phonons below 35 cm⁻¹, and nine tenths below 329, in a spectrum that reaches 3498 and whose widest gap runs from 1707 to 3012. Half is carried by free paths of over 2.3 nm, in modes that hold 0.24% of the heat capacity. Half is carried by phonons that are faster than 2.6 km/s, and half by those that live longer than 0.72 ps. These medians follow whichever modes still carry the heat, so more scattering can raise them.", "By frequency, in steps of 50 cm⁻¹ from zero, the shares of the heat are 68, 12, 4, 2, 1, 2, 4 and 4%, with 4% above 400. By branch, counted from the lowest at each wavevector, the first 6 carry 21, 48, 6, 1, 0 and 1%, and the other 174 together 22%.", "These are the 8 modes with the largest shares of the heat on this mesh of 75 wavevectors, each with its number of equivalent wavevectors, its frequency, speed and lifetime, and their joint share: branch 2 at q = (1/5, 0, 0), ×2, 25 cm⁻¹, 3.0 km/s, 7.0 ps, 18.5%; branch 2 at q = (0, 1/5, 0), ×2, 33 cm⁻¹, 3.2 km/s, 4.2 ps, 16.7%; branch 1 at q = (0, 1/5, 0), ×2, 27 cm⁻¹, 2.6 km/s, 1.5 ps, 4.1%; branch 1 at q = (1/5, 1/5, 0), ×4, 30 cm⁻¹, 2.4 km/s, 1.0 ps, 3.8%; branch 3 at q = (1/5, 0, 0), ×2, 40 cm⁻¹, 4.8 km/s, 0.53 ps, 3.6%; branch 1 at q = (1/5, 0, 0), ×2, 24 cm⁻¹, 3.0 km/s, 1.2 ps, 3.4%; branch 1 at q = (0, 1/5, 1/3), ×4, 35 cm⁻¹, 2.4 km/s, 0.67 ps, 2.9%; branch 2 at q = (2/5, 1/5, 0), ×4, 54 cm⁻¹, 2.4 km/s, 0.83 ps, 2.6%. The modes nearest Γ also stand for the longer waves that the mesh misses, so their shares, and those of the lowest frequencies, depend on the mesh. The four-phonon rates are sampled at random, so the lifetime and share of a mode that is scattered mostly that way can be far off.", "It would be 61% higher without four-phonon scattering, the same with one isotope of each element, and the same by relaxation times, which treat every collision as resisting the flow. Tunnelling between modes gives 93% of it, or 1.3 W/(m K), which is left out of the shares of the heat above. In grains of 100 nm, whose walls scatter every phonon, it is 1.34 W/(m K), or 99% as much. That includes 1.3 W/(m K) of tunnelling, which was calculated again with the walls' scattering added to the modes' widths. Of the heat in those grains, tunnelling aside, half is carried below 35 cm⁻¹ and nine tenths below 339, and the lowest three branches carry 73%. Tunnelling isn't calculated again for the mean values without four-phonon scattering and with one isotope of each element, but is held at 1.3 W/(m K).", "By the fitted force constants, the lowest optical mode at Γ is 64 cm⁻¹, with 62% of its kinetic energy on O (25% on O6 and 21% on O5) and 31% on C (29% on C2); and the lowest mode of the waves that double the cell, at q = (0, 0, 1/2), is 47 cm⁻¹, with 67% of its kinetic energy on O (14% on O2 and 12% on O1), 15% on C and 14% on Mg. A mode can be low because its atoms are heavy, so these shares needn't show which atom is held most loosely.", "At 300 K its phonons are strongly damped. Heat then also shifts their frequencies, which is left out, and can change the value by a third or more. The widths and the four-phonon share may be too high, and the conductivity too low, since the crystal has stiff bonds, with phonons up to 3498 cm⁻¹, and where such bonds swing, as in a molecular ion, this method can overstate four-phonon scattering. Hydrogen's zero-point motion is large, and its effect on the force constants is left out. In our test, r²SCAN gave LiH 1.5 times its measured conductivity, and NaH 3 times a pressed pellet's.", "A separate calculation of its harmonic spectrum, by frozen waves, found no imaginary mode at its own wavevectors."]}, "run_times": {"this_property": ["Drawing of randomly displaced supercells: 14 s on 4 vCPUs (AMD EPYC).", "r²SCAN+rVV10 single point, 74 runs: from 10 s (180 atoms, 2 k-points) to 62 s (180 atoms, 2×2×2 k-mesh) on 16 vCPUs (Intel Xeon), summing to 31 min.", "r²SCAN DFPT permittivity and Born charges with their ground state (60 atoms, 24 k-points, further k-points of its own for the field's response): 40 s on 16 vCPUs (Intel Xeon).", "phono3py and FourPhonon, phonon Boltzmann transport with three-phonon scattering and randomly sampled four-phonon processes, after a fit of force constants to given forces (60 atoms, 75 three-phonon q-points): 36 min on 32 vCPUs (Intel Xeon).", "Together these used 28 vCPU-hours."]}}